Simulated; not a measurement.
{"formula": "Ce8Re13B12", "space_group": "R-3m", "property": "plasma frequency and Fermi velocity", "method": {"name": "r²SCAN", "program": "The DFT code and BoltzTraP2 26.3.1", "known_error": "In our tests on 28 metals, its plasma frequencies missed the measured ones by 13% in the median and were mostly too high, most of all in the magnets Fe and FeSn, at 1.7 and 2.6 times the measured."}, "notes": ["BoltzTraP2 interpolated the bands from 2891 irreducible k-points. The sums over the Fermi surface are at 300 K, without spin–orbit coupling. The plasma frequency is Drude's, unscreened. All electrons are taken to have one mean free path λ, which isn't calculated. Correlations that make electrons heavier are left out.", "Where Ce's 4f states lie at the Fermi level, their correlation can make the real velocity and plasma frequency far lower.", "The remaining notes are on the crystal's structure and ground state.", "r²SCAN leaves the 4f electron of trivalent Ce at the Fermi level, which can make an insulator a metal. A partly filled 4f shell has several states in r²SCAN, and a calculation can end in one that is up to 0.1 eV per atom above the lowest."], "values": {"plasma_frequency_eV": 1.54, "rms_fermi_velocity_1e5_m_per_s": 1.25, "resistivity_times_mean_free_path_1e-16_ohm_m2": 28.5, "lowest_plasma_frequency_eV": 1.53, "highest_plasma_frequency_eV": 1.55, "resistivity_times_mean_free_path_along_best_axis_1e-16_ohm_m2": 28.4, "resistivity_times_mean_free_path_along_worst_axis_1e-16_ohm_m2": 28.6}, "structure": {"cell": {"a": 10.64, "c": 14.463}, "sites": [["Ce", "6c", 0, 0, 0.3526], ["Ce", "18h", 0.1675, 0.8325, 0.015], ["Re", "3a", 0, 0, 0], ["Re", "18h", 0.0843, 0.9157, 0.8404], ["Re", "18h", 0.1573, 0.8427, 0.2478], ["B", "18g", 0.172, 0, 0.5], ["B", "18g", 0.3474, 0, 0.5]], "relaxed_in": "r²SCAN", "starting_structure": "a calculated one from the Materials Project"}, "ground_state": {"method": "r²SCAN", "program": "dft", "energy_above_hull_meV_per_atom": 0, "magnetic_order": "none"}, "notes_on_the_results": {"notes": ["The plasma frequency is 1.55 eV in the ab plane and 1.53 along c, with a root mean square of 1.54. On their own k-mesh, these sums have 0.83 states per eV and atom at the Fermi level.", "The resistivity times λ is 28.4 × 10⁻¹⁶ Ω m² in the ab plane and 28.6 along c, with a harmonic mean of 28.5."]}, "run_times": {"this_property": ["r²SCAN single point with band energies, 17 runs (33 atoms, 108 k-points): from 15 s (bands at 26 k-points) to 2.1 min (bands at 320 k-points) on 16 vCPUs (AMD EPYC), summing to 27 min.", "BoltzTraP2, band interpolation and Boltzmann transport, 6 runs (33 atoms): from 4 s (24 bands, 26 irreducible k-points) to 82 s (26 bands, 2,891 irreducible k-points) on 4 vCPUs (AMD EPYC), summing to 1.9 min.", "Together these used 7.2 vCPU-hours."]}}